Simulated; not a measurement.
{"formula": "C15H12N4O4", "space_group": "P-1", "property": "refractive index and optical absorption", "method": {"name": "r²SCAN+rVV10 by independent particles, moved to HSE06's gap, without excitons, local fields, phonons or spin–orbit coupling", "program": "dft", "known_error": "In our tests on three crystals of molecules or rare-gas atoms the refractive index was 6 to 9% too high, partly because their relaxed cells are denser than the measured ones."}, "notes": ["Local fields, which are strong in a molecule or a molecular ion, would lower the index most along its bonds, and can halve the birefringence, though they hardly changed a carbonate's.", "The onsets rest on HSE06's gap, which is too narrow in such crystals, and leave out excitons, which lower a real edge and so take back much of that error, or reverse it. In our two tests, that gap lay 0.3 and 0.4 eV above the measured edge of absorption.", "Coordinates of k are in the reciprocal axes of the conventional cell.", "The remaining notes are on the crystal's structure and ground state.", "In a crystal of molecules, the gap in r²SCAN+rVV10 was typically 35 to 45% narrower than by G₀W₀ in our tests."], "values": {"refractive_index_at_long_wavelengths": 1.83, "electronic_permittivity": 3.36, "refractive_index_at_589_nm": 1.89, "refractive_index_at_589_nm_by_polarisation": {"at 36° from c": 1.52, "at 15° from b": 2.01, "at 49° from a": 2.1}, "birefringence_at_long_wavelengths": 0.507, "birefringence_at_589_nm": 0.578, "abbe_number": 18, "onset_of_direct_absorption_at_1_per_μm_eV": 3.51, "onset_above_band_gap_eV": 0.08, "onset_of_direct_absorption_at_10_per_μm_eV": 4.29, "direct_absorption_at_589_nm_per_μm": 0, "efficiency_of_an_ideal_solar_cell_0.5_μm_thick_by_direct_absorption_percent": 1.1}, "structure": {"cell": {"a": 7.778, "b": 8.24, "c": 10.601, "alpha": 102.2, "beta": 92.69, "gamma": 105.77}, "sites": [["C", "2i", -0.0028, 0.0826, 0.1976], ["C", "2i", 0.0358, 0.383, 0.2962], ["C", "2i", 0.0974, 0.7039, 0.3803], ["C", "2i", 0.0979, 0.2365, 0.279], ["C", "2i", 0.1293, 0.6338, 0.7721], ["C", "2i", 0.1387, 0.5497, 0.3835], ["C", "2i", 0.1943, 0.8559, 0.4675], ["C", "2i", 0.2256, 0.7915, 0.8508], ["C", "2i", 0.2428, 0.3426, 0.0139], ["C", "2i", 0.2797, 0.5585, 0.4738], ["C", "2i", 0.341, 0.5124, 0.1083], ["C", "2i", 0.3632, 0.8146, 0.1821], ["C", "2i", 0.3704, 0.7172, 0.5551], ["C", "2i", 0.4242, 0.3102, 0.722], ["C", "2i", 0.4858, 0.5267, 0.1903], ["H", "2i", -0.0086, 0.708, 0.3124], ["H", "2i", 0.0406, 0.9663, 0.1776], ["H", "2i", 0.1642, 0.9777, 0.4693], ["H", "2i", 0.1837, 0.5247, 0.7614], ["H", "2i", 0.1577, 0.6322, 0.0542], ["H", "2i", 0.2256, 0.2398, 0.3259], ["H", "2i", 0.2338, 0.0552, 0.9271], ["H", "2i", 0.3143, 0.4441, 0.4869], ["H", "2i", 0.356, 0.8136, 0.9034], ["H", "2i", 0.4335, 0.0556, 0.6688], ["H", "2i", 0.4793, 0.7282, 0.6274], ["H", "2i", 0.469, 0.586, 0.8106], ["O", "2i", 0.0971, 0.3327, 0.9544], ["O", "2i", 0.2944, 0.2837, 0.6408], ["O", "2i", 0.3237, 0.2275, 0.0062], ["O", "2i", 0.3145, 0.9419, 0.1744], ["N", "2i", 0.1608, 0.9281, 0.8642], ["N", "2i", 0.2775, 0.6504, 0.107], ["N", "2i", 0.3286, 0.8634, 0.5537], ["N", "2i", 0.4937, 0.1759, 0.7337]], "relaxed_in": "r²SCAN+rVV10", "starting_structure": "a measured one from the Crystallography Open Database"}, "ground_state": {"method": "r²SCAN+rVV10", "program": "dft", "energy_above_hull_meV_per_atom": 197, "magnetic_order": "none"}, "notes_on_the_results": {"notes": ["Every transition is moved up by 0.83 eV, which makes the least direct gap 3.45 eV, as in HSE06. That is also its band gap, to within 0.02 eV.", "The transition across r²SCAN+rVV10's least direct gap, at the zone-boundary point k = (0, 0, 0.5), is forbidden or nearly so: its Kane energy 2|p|²/m is under 0.01 eV. The first transition at that point whose mean Kane energy is 1 eV or more lies 1.01 eV higher.", "Some polarisation reaches 1 per μm at 3.49 eV, and at 3.61 eV all of them do, a spread of 0.12 eV. The first polarisation lies at 45° from a and the last at 22° from b, 86° apart.", "Up to 10 eV, the mean ε₂, smoothed by 0.1 eV, has 7 peaks, of which the lowest in energy and the most prominent are 0.33 at 3.6 eV, 5.2 at 4.5 eV, 3.8 at 6.4 eV and 3.1 at 7.1 eV.", "The remaining notes are on the crystal's structure and ground state.", "Its volume ends 5% smaller than in the measured structure from which it began. The calculation leaves out thermal and zero-point expansion."]}, "run_times": {"this_property": ["HSE06 single point with band energies (70 atoms, 18 k-points, bands at 7 k-points): 40 s on 32 vCPUs (Intel Xeon).", "r²SCAN+rVV10 single point with independent-particle optics (70 atoms, 36 k-points, 276 bands, k·p interpolation between the k-points): 84 s on 16 vCPUs (Intel Xeon).", "r²SCAN+rVV10 single point with independent-particle optics (70 atoms, 36 k-points, 1 k-point for the optics, 96 empty bands): 82 s on 16 vCPUs (Intel Xeon).", "Together these used 66 vCPU-minutes."]}}